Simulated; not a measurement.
{"what": "The least recoil energy that knocks H₂O off a surface, as in sputtering and in the ion step of plasma atomic layer etching", "surface": "a rearranged form of bare monoclinic HfO₂(001), then modified (added HCl: 12 in the cell, or 11.4 per nm²)", "kick": "It's given to the group H₂O, led by its O, along the outward normal. All its atoms get the same velocity, whereas a real collision usually hits one. Of a recoil of the O alone, only 89% would be the motion of the group as a whole, so its threshold could be quite different.", "series": "Other records change the material, its ending, the modifier, its coverage, the kicked atoms or the angle.", "method": "Born–Oppenheimer molecular dynamics in plane-wave PAW DFT, with r²SCAN in VASP, a cutoff of 400 eV and no dipole correction. It has Γ alone, Gaussian smearing of 0.08 eV, whose free energy it follows, and the PAW files Cl, H, Hf_pv and O.", "search": "The kicked atoms are given one common velocity, and the rest start still, at 0 K. Velocity Verlet moves them on VASP's forces, with no thermostat and a time step that keeps each move under about 0.1 Å. As bonds stretch, the electrons are solved again from spin-polarised starts, and a lower state is taken. A trial near the threshold then goes back to about where that state became the lower. The energy that it still gains is added to the outward motion of the kicked atoms and their ligands. A trial ends once the leading atom has turned back, or has come clear, with whatever it carries, by 2.5 Å more than the covalent radii's sum and at least 4 Å, or by 0.8 Å less once it's over the whole slab and pulled by under 0.2 eV/Å. One that does neither in 1.6 ps or 700 steps, or that nears the slab's next image, counts as not leaving. One that is clear counts as leaving if it has energy to spare. That is its kinetic energy along the normal, less the binding that remains and the numerical drift of the total energy, of which a hot molecule, or one with atoms that weren't kicked, is charged only its rise's share. The binding comes from the slab and the fragment calculated apart, each neutral and as it stands. Kicks are tried until one that takes it off and one that doesn't lie within 6%. That assumes that a stronger kick never does less, which can fail where the atom runs into others or can take them with it. Where that seemed likely, a weaker kick was tried too.", "limits": "This is one site and one direction, and counts only the first flight. What leaves is taken to be neutral, and the electrons stay in their lowest state that was found. Their total spin is free to change, which a real flight may be too quick for, and would then cost more. There are no vibrations, which would spread the threshold, and no spin–orbit coupling, which would lower it for a heavy open-shell atom. It isn't the ion energy at which sputtering begins, since an ion passes on only part of its energy, and that has to be turned outwards.", "check_against_measurements": "Three thresholds in r²SCAN were checked against electron-beam damage. A threshold's largest part is the energy to free an atom, which was checked by 24 elements' cohesive energies, without zero-point or spin–orbit terms. In r²SCAN those are a mean of 0.36 eV (6%) off, and the differences between elements 0.51 eV (25%), of which 94% have the right sign. The three thresholds meet the marks that were set beforehand, and those differences miss theirs, of 20%. Neither check has a surface of this sort, so it's unchecked.", "slab": "Hf₃₂Cl₁₂H₁₂O₆₄, over 106 Å². The slab was cut from the bulk crystal, with 4 trilayers, of which the lowest is held. Its back is bare and relaxed. All that, and any count in its name, describes the surface as it was first made. A further search with nothing added, on learned potentials and then in DFT, found a rearranged form, which is the start here. Its energy against the first, in eV a cell, is -0.35 in r²SCAN+rVV10, -0.07 in RPBE and -0.15 in rev-vdW-DF2. Back bonds broken: 2 Hf–O. New ones: 2 Hf–O. A real surface needn't have this form. The modified layer is the lowest, in r²SCAN+rVV10 in our DFT code, of those that learned potentials proposed after 13,961 trial structures. A plasma leaves a layer that is less ordered, and often thicker. Its lattice is r²SCAN+rVV10's, from our DFT code. Its free atoms were relaxed in r²SCAN in VASP, to a largest force of 0.04 eV/Å.", "threshold_in_r²SCAN": {"eV": 1.75, "between_eV": [1.702, 1.796], "found": "where the spare energy vanishes, by interpolation", "the_O_leaves_just_above_it_as": "H₂O", "ratio_to_the_frozen_removal_energy": 0.97}, "the_kicked_atoms": {"about": "In r²SCAN, before the kick. Bonds are judged by distance, up to 1.25 times the covalent radii's sum, but none is counted between a compound's cations, and only one for an H on a non-metal. Bader's charges scatter by about 0.1 e between like atoms.", "kicked_mass_Da": 18.0, "depth_of_the_O_under_the_highest_atom_Å": 2.31, "bonds_to_the_rest_Å": {"O–Hf": [2.18]}, "bonds_within_the_group_Å": {"O–H": [0.97, 0.99]}, "Bader_charges_e": {"the_kicked_O": -1.36, "the_whole_group": 0.05, "mean_of_the_atoms_that_hold_it": {"Hf": 2.47}}, "the_slab's_gap_on_these_k_points_eV": 4.28}, "frozen_removal_energy": {"about": "The energy to take the kicked atoms far away with every atom frozen, theirs and the slab's, as single points on the r²SCAN structure. The slab and the free atoms are each neutral, and each the lowest that a few starting spins led to. The other methods start from r²SCAN's electronic states, and only rVV10 has long-range dispersion. Nothing relaxes, so it's more than a desorption energy.", "eV": {"r²SCAN": 1.81, "r²SCAN+rVV10": 1.96, "PBEsol": 1.79, "RPBE": 1.13, "HSE06": 1.66}, "the_methods": "agree that it costs energy", "spread_eV": 0.83, "spread_%_of_r²SCAN's": 45.7, "moments_in_r²SCAN_μB": {"free H₂O": 0, "the slab that is left": 0.0}}, "trials_in_r²SCAN": [{"kick_eV": 1.702, "outcome": "H₂O comes clear, but would fall back", "after_fs": 358, "steps_calculated": 239, "highest_rise_of_the_group's_centre_Å": 4.28, "spare_eV": -0.03, "drift_of_the_total_energy_%_of_the_kick": 10.2}, {"kick_eV": 1.796, "outcome": "H₂O leaves", "after_fs": 180, "steps_calculated": 120, "highest_rise_of_the_group's_centre_Å": 3.71, "spare_eV": 0.03, "drift_of_the_total_energy_%_of_the_kick": 6.9}, {"kick_eV": 1.895, "outcome": "H₂O leaves", "after_fs": 144, "steps_calculated": 96, "highest_rise_of_the_group's_centre_Å": 3.65, "binding_that_remains_eV": 0.06, "spare_eV": 0.12, "drift_of_the_total_energy_%_of_the_kick": 7.4}, {"kick_eV": 2.841, "outcome": "H₂O leaves", "after_fs": 78, "steps_calculated": 54, "highest_rise_of_the_group's_centre_Å": 3.41, "binding_that_remains_eV": 0.09, "spare_eV": 1.01, "drift_of_the_total_energy_%_of_the_kick": 5.0}], "the_slowest_flight_that_left": {"about": "In r²SCAN, after the kick of 1.796 eV. The rise, the kinetic energy and the pull are along the normal, for the centre of mass of the kicked atoms with any ligands that hung on them, less any that have broken away. Their moment is that within the PAW spheres, which hold only part of it.", "columns": ["fs", "rise_Å", "kinetic_energy_eV", "the_cell's_potential_energy_eV", "pull_back_eV_per_Å", "moment_μB"], "rows": [[11.8, 0.51, 1.62, 0.19, 0.61, 0.0], [25.3, 1.04, 1.21, 0.56, 0.83, 0.0], [40.3, 1.52, 0.8, 0.91, 0.79, 0.0], [59.8, 2.02, 0.46, 1.22, 0.53, 0.0], [85.3, 2.51, 0.26, 1.42, 0.32, 0.0], [119.8, 3.02, 0.16, 1.46, 0.12, 0.0], [161.8, 3.51, 0.12, 1.37, 0.06, 0.0]], "hardest_pull_eV_per_Å": 0.9, "at_a_rise_of_Å": 1.29, "as_H₂O_comes_clear": {"angle_from_the_normal_deg": 9, "kinetic_energy_of_its_sideways_motion_eV": 0.0, "kinetic_energy_of_its_rotation_and_vibration_eV": 0.01, "kinetic_energy_of_the_slab_eV": 0.42, "largest_move_of_an_atom_of_the_slab_Å": 1.04}}, "tests_of_the_method": {"The frozen removal energy in r²SCAN on a shifted 2×2 mesh": {"eV": 1.81, "difference_eV": 0.0, "difference_%": -0.2}}, "structure": {"about": "In Å, with atoms counted from 0.", "cell": [[10.179, 0.0, 0.0], [0.0, 10.368, 0.0], [0.0, 0.0, 28.8]], "symbols": ["O", "O", "O", "O", "O", "O", "O", "O", "Hf", "Hf", "Hf", "Hf", "Hf", "Hf", "Hf", "Hf", "O", "O", "O", "O", "O", "O", "O", "O", "O", "O", "O", "O", "Hf", "Hf", "Hf", "Hf", "O", "O", "O", "O", "O", "O", "O", "O", "Hf", "Hf", "Hf", "Hf", "O", "O", "O", "O", "O", "O", "O", "O", "Hf", "Hf", "Hf", "Hf", "O", "O", "O", "O", "H", "H", "O", "O", "O", "O", "Hf", "Hf", "Hf", "Hf", "O", "O", "O", "O", "O", "O", "O", "O", "Hf", "Hf", "Hf", "Hf", "O", "O", "O", "O", "O", "O", "O", "O", "Hf", "Hf", "Hf", "Hf", "O", "O", "O", "O", "H", "H", "H", "H", "H", "Cl", "H", "Cl", "Cl", "Cl", "Cl", "H", "H", "Cl", "Cl", "Cl", "Cl", "H", "Cl", "Cl", "H", "Cl"], "positions": [[4.043, 3.686, 2.0], [4.043, 8.87, 2.0], [9.132, 3.686, 2.0], [9.132, 8.87, 2.0], [1.29, 1.035, 2.263], [1.29, 6.219, 2.263], [6.38, 1.035, 2.263], [6.38, 6.219, 2.263], [2.806, 4.949, 2.895], [2.806, 10.134, 2.895], [7.896, 4.949, 2.895], [7.896, 10.134, 2.895], [0.106, 2.399, 3.099], [0.106, 7.583, 3.099], [5.196, 2.399, 3.099], [5.196, 7.583, 3.099], [1.55, 3.67, 3.667], [1.55, 8.854, 3.667], [6.64, 3.67, 3.667], [6.64, 8.854, 3.667], [3.633, 1.3, 3.998], [3.633, 6.484, 3.998], [8.723, 1.3, 3.998], [8.723, 6.484, 3.998], [3.932, 3.974, 4.564], [3.917, 9.156, 4.588], [0.855, 1.617, 5.012], [0.865, 6.802, 4.998], [2.487, 2.804, 5.443], [2.467, 8.0, 5.468], [4.75, 0.22, 5.823], [4.758, 5.404, 5.817], [1.262, 4.197, 6.247], [1.247, 9.384, 6.277], [3.18, 1.278, 6.715], [3.169, 6.475, 6.755], [3.594, 3.816, 7.112], [3.581, 9.003, 7.186], [0.393, 0.932, 7.714], [0.423, 6.136, 7.665], [2.078, 4.961, 8.037], [2.045, 10.143, 8.092], [4.316, 2.365, 8.452], [4.321, 7.528, 8.486], [0.866, 3.578, 8.868], [0.848, 8.674, 8.899], [2.695, 1.355, 9.295], [2.71, 6.439, 9.44], [3.326, 3.92, 9.702], [3.141, 9.029, 9.786], [5.157, 1.769, 10.306], [5.09, 6.745, 10.314], [1.746, 2.675, 10.516], [1.574, 7.874, 10.7], [8.818, 2.867, 14.901], [3.799, 5.394, 11.089], [1.778, 4.549, 11.484], [0.716, 9.587, 11.454], [10.923, 3.436, 14.582], [2.91, 7.089, 12.037], [4.986, 0.984, 10.862], [3.781, 9.421, 10.433], [9.012, 9.169, 4.566], [9.021, 14.343, 4.539], [5.955, 6.79, 4.991], [5.952, 11.972, 4.999], [7.564, 7.995, 5.437], [7.568, 13.185, 5.435], [9.844, 5.394, 5.796], [9.833, 10.598, 5.829], [6.318, 9.341, 6.286], [6.355, 14.572, 6.252], [8.28, 6.479, 6.72], [8.252, 11.672, 6.737], [8.678, 9.005, 7.098], [8.724, 14.209, 7.054], [5.512, 6.151, 7.662], [5.528, 11.322, 7.67], [7.161, 10.143, 8.053], [7.2, 15.333, 8.063], [9.342, 7.534, 8.413], [9.373, 12.815, 8.455], [5.89, 8.792, 8.969], [5.931, 13.941, 8.837], [7.718, 6.604, 9.316], [7.891, 11.64, 9.385], [8.319, 9.163, 9.633], [8.276, 14.262, 9.544], [10.112, 6.789, 10.295], [10.177, 12.083, 10.414], [6.795, 7.901, 10.627], [6.866, 13.27, 10.586], [12.8, 7.1, 14.072], [8.954, 10.562, 11.03], [8.147, 8.878, 11.982], [5.595, 14.647, 11.479], [14.848, 7.652, 14.57], [7.374, 11.622, 11.791], [9.696, 6.046, 10.755], [6.068, 15.175, 12.167], [15.002, 8.611, 14.585], [11.605, 2.878, 14.15], [1.246, 4.756, 12.268], [10.493, 6.951, 13.285], [1.09, 9.976, 12.269], [15.341, 9.481, 11.916], [2.616, 1.744, 12.597], [6.844, 6.562, 12.834], [9.608, 0.754, 13.618], [15.613, 7.231, 14.096], [8.148, 8.67, 12.924], [6.556, 2.141, 14.657], [9.308, 1.751, 16.876], [8.636, 3.843, 12.48], [12.133, 6.006, 16.087], [11.347, 4.153, 15.106], [12.532, 9.369, 14.639], [8.482, 4.985, 15.786], [7.154, 11.635, 12.746], [14.019, 4.91, 13.676]], "held_atoms": [0, 1, 2, 3, 4, 5, 6, 7, 8, 9, 10, 11, 12, 13, 14, 15, 16, 17, 18, 19, 20, 21, 22, 23], "kicked_atoms": [96, 100, 109], "direction_of_the_kick": [0, 0, 1], "moves_of_over_0.2_Å_by_the_end_of_the_trial_at_1.796_eV": {"O 96": [-0.78, -0.39, 3.66], "H 100": [-0.41, -0.55, 3.78], "Cl 103": [-0.09, 0.18, 0.05], "H 104": [0.14, 0.2, -0.2], "H 109": [-1.02, -0.67, 4.54], "Cl 114": [-0.25, -0.13, -0.03], "Cl 116": [0.96, -0.36, 0.17], "Cl 119": [0.22, 0.3, 0.26]}}, "run_times": ["r²SCAN relaxation in VASP (120 atoms): 830 s on 32 vCPUs (AMD EPYC).", "single point in VASP (r²SCAN), 8 runs (117 to 120 atoms): 100 to 411 s each on 32 vCPUs (AMD EPYC, Intel Xeon).", "single points of a free atom or molecule in VASP, in several spin states (r²SCAN), 5 runs (3 atoms): 31 to 67 s each on 16 vCPUs (AMD EPYC, Intel Xeon).", "a leg of a r²SCAN trajectory in VASP, 8 runs (120 atoms): 180 to 4,804 s each on 32 vCPUs (AMD EPYC, Intel Xeon).", "single points in VASP (r²SCAN, r²SCAN+rVV10, PBEsol, RPBE), 2 runs (117 to 120 atoms): 140 to 215 s each on 32 vCPUs (AMD EPYC).", "single points of a free atom or molecule in VASP, in several spin states (r²SCAN, r²SCAN+rVV10, PBEsol, RPBE) (3 atoms): 64 s on 16 vCPUs (AMD EPYC).", "r²SCAN single point in VASP, with Bader's charges by critic2 (120 atoms): 115 s on 32 vCPUs (AMD EPYC).", "single points in VASP (r²SCAN, HSE06), 2 runs (117 to 120 atoms): 870 to 1,383 s each on 32 vCPUs (AMD EPYC).", "single points of a free atom or molecule in VASP, in several spin states (r²SCAN, HSE06) (3 atoms): 56 s on 16 vCPUs (Intel Xeon)."]}